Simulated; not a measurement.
{"material": "amorphous Zr₀.₇Nb₀.₃O₂.₁₅ on 4H-SiC", "family": "amorphous insulators on GaN and silicon carbide", "design": {"channel": "4H-SiC", "host": "Zr", "guest": "Nb", "share": 0.3, "nitrogen": 0}, "what": "one cell of amorphous Zr₀.₇Nb₀.₃O₂.₁₅", "formula": "Nb10Zr23O71", "method": "Quenched from the melt with the learned potential PET-MAD, which also gave the vibrations, and relaxed with its cell in r²SCAN (our DFT code). The gap with vibrations is from one snapshot, so its difference from the gap at rest is noisy. A gap is at Γ. It passes over one filled level for every 20 anions, and up to as many empty ones that are spread over fewer than ten atoms. The optical permittivity is from r²SCAN in VASP.", "check_against_measurements": {"summary": "Barriers for holes were compared with 18 photoemission values from three groups, mostly of simple oxides on GaN. A change of insulator within one group's values was 0.63 eV off, against 1.03 eV for predicting no change, but among the metal oxides alone it was hardly better than predicting no change. Barriers for electrons failed the same check (1.6 eV off, no better than no change), and oxynitrides, the interface's own dipole and the other properties are unchecked.", "properties": {"barrier for holes": {"bar": "missed, with an error in a change of 0.63 eV, where 0.5 was allowed and predicting no change gives 1.03", "least_change_taken_as_resolved": "0.65 eV"}}, "failed": {"barrier for electrons": "an error in a change of 1.63 eV, against a bar of 0.50 and 1.60 for predicting no change"}}, "known_limit": "Against 12 measured cases on GaN and SiC, ten of this method's conduction edges were within about 0.8 eV, as often high as low. MgO's was about 3 eV too low, and that of an oxide of Al and Ti 1.5 eV too high. So a change in the barrier for electrons between insulators was no better than predicting none.", "caveats": ["By our own rule, a cell is partly crystallised if its cations' strongest Bragg peak is over half a perfect crystal's. Glassy ones have 0.15 to 0.4 of it, and some lie between.", "The hybrid's gaps of these glasses can miss those of real films by about 2 eV either way. Silica's is 9.9 eV against a measured 8.9 (Afanas'ev and Stesmans, 2000), and MgO's barriers on GaN are 2.3 eV for holes and 0.1 for electrons, against a measured 1.2 and 2.8 (Supardan and colleagues, 2019)."], "quench_ps": 14.4, "partly_crystallised": false, "density_g_cm3": 4.603, "optical_permittivity_zz": 4.258, "gap_ev": {"r2scan": 3.972, "hse06": 5.043, "dielectric_dependent_pbe0": 5.672, "dielectric_dependent_pbe0_with_vibrations": 5.379}, "cations": {"Nb": {"anions_around": 5.7, "median_bond_angstrom": 1.966}, "Zr": {"anions_around": 6.304, "median_bond_angstrom": 2.117}}, "largest_force_left_ev_angstrom": 0.05, "structure_from_learned_potential": {"lattice_angstrom": [[11.458, 0.0, 0.0], [0.0, 11.458, 0.0], [0.0, 0.0, 11.458]], "sites_fractional": [["O", 0.3884, 0.1222, 0.6881], ["O", 0.8146, 0.6844, 0.2882], ["O", 0.978, 0.7414, 0.4403], ["O", 0.5211, 0.7782, 0.8216], ["O", 0.5918, 0.5317, 0.2194], ["O", 0.0682, 0.3535, 0.7819], ["O", 0.1584, 0.2091, 0.628], ["O", 0.5438, 0.1692, 0.85], ["Zr", 0.7415, 0.5212, 0.308], ["O", 0.2268, 0.3161, 0.0875], ["Zr", 0.642, 0.8147, 0.9512], ["O", 0.6139, 0.9799, 0.9725], ["O", 0.9538, 0.3159, 0.1931], ["Zr", 0.5223, 0.5767, 0.0683], ["Zr", 0.6201, 0.7766, 0.6687], ["O", 0.4075, 0.4943, 0.6976], ["Nb", 0.3654, 0.766, 0.9166], ["O", 0.3662, 0.6139, 0.1833], ["O", 0.9366, 0.9503, 0.4606], ["O", 0.1249, 0.4733, 0.9656], ["Nb", 0.5835, 0.1411, 0.6681], ["Zr", 0.5272, 0.9052, 0.4451], ["Zr", 0.8212, 0.835, 0.3874], ["O", 0.0892, 0.3766, 0.4401], ["O", 0.1529, 0.6034, 0.7477], ["O", 0.8923, 0.9111, 0.2379], ["Zr", 0.2575, 0.4125, 0.405], ["O", 0.6823, 0.6471, 0.0191], ["O", 0.4372, 0.8027, 0.3353], ["O", 0.6673, 0.9771, 0.355], ["Nb", 0.8771, 0.981, 0.0804], ["O", 0.8174, 0.4865, 0.1423], ["O", 0.411, 0.1414, 0.0596], ["O", 0.027, 0.8966, 0.9812], ["O", 0.3339, 0.6141, 0.9594], ["O", 0.8809, 0.4791, 0.9354], ["Nb", 0.954, 0.3017, 0.3516], ["O", 0.8527, 0.0166, 0.9075], ["O", 0.4572, 0.7891, 0.5802], ["Nb", 0.86, 0.3527, 0.0429], ["O", 0.7242, 0.1267, 0.7409], ["O", 0.3465, 0.3413, 0.2819], ["O", 0.5855, 0.2273, 0.2439], ["Zr", 0.2822, 0.6202, 0.6412], ["Zr", 0.2356, 0.1006, 0.5002], ["Nb", 0.0634, 0.3428, 0.6142], ["Nb", 0.075, 0.8569, 0.5393], ["O", 0.3898, 0.0064, 0.4835], ["O", 0.7757, 0.3346, 0.3804], ["O", 0.817, 0.8222, 0.0221], ["Zr", 0.3792, 0.1221, 0.8913], ["O", 0.7178, 0.3911, 0.7042], ["Zr", 0.3686, 0.9258, 0.6736], ["Zr", 0.4426, 0.2769, 0.1577], ["O", 0.3714, 0.9525, 0.8499], ["O", 0.7656, 0.089, 0.1075], ["O", 0.1818, 0.9798, 0.2068], ["O", 0.2936, 0.2772, 0.8386], ["O", 0.5581, 0.9713, 0.6451], ["O", 0.7157, 0.5403, 0.4784], ["O", 0.6324, 0.1671, 0.5122], ["O", 0.6851, 0.8091, 0.5044], ["Zr", 0.915, 0.856, 0.8392], ["Nb", 0.3224, 0.6875, 0.3196], ["O", 0.7215, 0.2868, 0.9988], ["O", 0.3254, 0.2629, 0.493], ["O", 0.9243, 0.2832, 0.5455], ["O", 0.4234, 0.4252, 0.0668], ["O", 0.2034, 0.9694, 0.6273], ["Nb", 0.1571, 0.9724, 0.0511], ["Zr", 0.3399, 0.3104, 0.6681], ["O", 0.1937, 0.1029, 0.9559], ["O", 0.5167, 0.3081, 0.6702], ["O", 0.1754, 0.7399, 0.301], ["O", 0.9272, 0.4844, 0.3587], ["O", 0.9532, 0.4878, 0.6473], ["O", 0.0017, 0.6559, 0.1374], ["Zr", 0.0277, 0.0271, 0.3103], ["O", 0.9686, 0.2562, 0.9695], ["O", 0.8794, 0.1448, 0.333], ["Zr", 0.8062, 0.4258, 0.5635], ["O", 0.2176, 0.4371, 0.5997], ["Zr", 0.2486, 0.488, 0.0948], ["O", 0.0096, 0.069, 0.1235], ["O", 0.1709, 0.5118, 0.2632], ["O", 0.2571, 0.8444, 0.0152], ["O", 0.5647, 0.4872, 0.9011], ["O", 0.9407, 0.6832, 0.878], ["Zr", 0.0223, 0.6264, 0.3018], ["Zr", 0.7006, 0.1206, 0.9249], ["Zr", 0.1405, 0.2845, 0.9413], ["Zr", 0.8594, 0.6361, 0.0395], ["O", 0.745, 0.8223, 0.7912], ["Nb", 0.5722, 0.4651, 0.7469], ["O", 0.1874, 0.7394, 0.545], ["O", 0.098, 0.1737, 0.3778], ["O", 0.9953, 0.8612, 0.685], ["O", 0.3111, 0.7607, 0.7542], ["O", 0.3296, 0.5757, 0.4473], ["Zr", 0.0214, 0.5296, 0.8192], ["O", 0.6259, 0.6064, 0.6869], ["Zr", 0.6992, 0.1575, 0.3486], ["O", 0.4903, 0.7602, 0.0371], ["O", 0.1506, 0.9577, 0.4229]]}, "structure_after_r2scan": {"lattice_angstrom": [[11.487, 0.205, -0.058], [0.205, 11.407, 0.069], [-0.058, 0.069, 11.465]], "sites_fractional": [["O", 0.3997, 0.1175, 0.6943], ["O", 0.8145, 0.6847, 0.2911], ["O", 0.9762, 0.7385, 0.4446], ["O", 0.5199, 0.7788, 0.8172], ["O", 0.5951, 0.5458, 0.2193], ["O", 0.0867, 0.3591, 0.7838], ["O", 0.158, 0.2074, 0.6335], ["O", 0.5475, 0.1997, 0.8447], ["Zr", 0.7432, 0.5223, 0.3095], ["O", 0.2439, 0.3208, 0.0924], ["Zr", 0.6353, 0.8238, 0.9448], ["O", 0.585, 0.9938, 0.9419], ["O", 0.9624, 0.315, 0.1949], ["Zr", 0.5232, 0.584, 0.0668], ["Zr", 0.6196, 0.7666, 0.6662], ["O", 0.4008, 0.4875, 0.7115], ["Nb", 0.3609, 0.7703, 0.9146], ["O", 0.3649, 0.6212, 0.1885], ["O", 0.9331, 0.9497, 0.4575], ["O", 0.1336, 0.4785, 0.9678], ["Nb", 0.5801, 0.14, 0.6618], ["Zr", 0.5257, 0.9066, 0.4459], ["Zr", 0.8168, 0.8352, 0.3883], ["O", 0.0905, 0.3737, 0.4432], ["O", 0.1464, 0.609, 0.74], ["O", 0.8932, 0.9056, 0.2371], ["Zr", 0.2589, 0.4131, 0.4077], ["O", 0.6784, 0.652, 0.0088], ["O", 0.4296, 0.8063, 0.3398], ["O", 0.6679, 0.9759, 0.3557], ["Nb", 0.8714, 0.9733, 0.0796], ["O", 0.8164, 0.4862, 0.1403], ["O", 0.4237, 0.14, 0.0662], ["O", 0.0194, 0.9011, 0.9764], ["O", 0.3372, 0.6173, 0.9636], ["O", 0.8872, 0.4802, 0.9358], ["Nb", 0.9557, 0.3034, 0.3537], ["O", 0.8414, 0.0148, 0.9055], ["O", 0.458, 0.7878, 0.5786], ["Nb", 0.8726, 0.352, 0.0442], ["O", 0.7184, 0.1155, 0.738], ["O", 0.3586, 0.3466, 0.2912], ["O", 0.5928, 0.2354, 0.2415], ["Zr", 0.2819, 0.6177, 0.6422], ["Zr", 0.2284, 0.1001, 0.4989], ["Nb", 0.0651, 0.3456, 0.6159], ["Nb", 0.0717, 0.8552, 0.5369], ["O", 0.3853, 0.0091, 0.4827], ["O", 0.7781, 0.3369, 0.3832], ["O", 0.8095, 0.8219, 0.0208], ["Zr", 0.4038, 0.1122, 0.9001], ["O", 0.7136, 0.3763, 0.7085], ["Zr", 0.3701, 0.9249, 0.673], ["Zr", 0.4432, 0.2809, 0.1601], ["O", 0.3667, 0.9489, 0.8502], ["O", 0.7454, 0.0693, 0.1025], ["O", 0.1788, 0.9803, 0.2052], ["O", 0.3084, 0.2688, 0.8449], ["O", 0.5588, 0.9666, 0.6344], ["O", 0.7181, 0.5407, 0.4808], ["O", 0.6334, 0.1664, 0.5089], ["O", 0.6838, 0.8022, 0.5031], ["Zr", 0.9113, 0.8569, 0.8343], ["Nb", 0.3189, 0.6914, 0.3256], ["O", 0.7401, 0.2803, 0.0015], ["O", 0.3184, 0.2572, 0.4965], ["O", 0.9283, 0.2821, 0.5475], ["O", 0.4292, 0.4329, 0.074], ["O", 0.205, 0.9695, 0.6263], ["Nb", 0.1497, 0.9761, 0.0501], ["Zr", 0.3386, 0.3065, 0.6724], ["O", 0.2047, 0.1036, 0.9646], ["O", 0.5122, 0.309, 0.6512], ["O", 0.169, 0.7403, 0.2995], ["O", 0.9294, 0.4832, 0.355], ["O", 0.9463, 0.4817, 0.6555], ["O", 0.9964, 0.6548, 0.136], ["Zr", 0.0228, 0.025, 0.3071], ["O", 0.988, 0.2611, 0.972], ["O", 0.8784, 0.146, 0.3289], ["Zr", 0.801, 0.4191, 0.5704], ["O", 0.2176, 0.4378, 0.5994], ["Zr", 0.2538, 0.4959, 0.0992], ["O", 0.9994, 0.0672, 0.1207], ["O", 0.1713, 0.511, 0.2662], ["O", 0.2461, 0.8434, 0.0091], ["O", 0.5672, 0.4829, 0.9063], ["O", 0.9404, 0.6854, 0.8794], ["Zr", 0.0206, 0.6281, 0.3009], ["Zr", 0.696, 0.1259, 0.9203], ["Zr", 0.1591, 0.2877, 0.9442], ["Zr", 0.8546, 0.6346, 0.0368], ["O", 0.7419, 0.8189, 0.788], ["Nb", 0.5679, 0.4546, 0.7531], ["O", 0.1907, 0.739, 0.5389], ["O", 0.0933, 0.1716, 0.3757], ["O", 0.996, 0.8636, 0.6838], ["O", 0.3106, 0.7589, 0.7522], ["O", 0.3327, 0.5732, 0.4504], ["Zr", 0.0265, 0.5316, 0.8227], ["O", 0.6176, 0.5944, 0.6891], ["Zr", 0.7014, 0.1571, 0.3484], ["O", 0.4881, 0.7706, 0.0337], ["O", 0.1463, 0.9549, 0.423]]}, "run_times": ["r²SCAN and HSE06 on the channel's crystal in our DFT code (8 atoms): 8 s on 16 vCPUs (Intel Xeon).", "melt, quench and vibrations of the glass with PET-MAD, 6 runs (104 atoms): 1,535 to 2,185 s each on 4 vCPUs (AMD EPYC).", "r²SCAN relaxation of the glass in our DFT code, 6 runs (104 atoms): 171 to 678 s each on 16 vCPUs (AMD EPYC, Intel Xeon).", "levels of the glass in our DFT code, once with HSE06 and twice with dielectric-dependent PBE0, 6 runs (104 atoms): 225 to 460 s each on 16 vCPUs (AMD EPYC, Intel Xeon).", "melt and quench of the insulator on the channel with PET-MAD, 10 runs (265 atoms): 949 to 1,619 s each on 16 vCPUs (AMD EPYC).", "r²SCAN relaxation of the stack in our DFT code, 10 runs (361 atoms): 207 to 441 s each on 16 vCPUs (AMD EPYC, Intel Xeon)."]}